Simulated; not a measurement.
{"series": "on Si(100)-(2×1), with one H on each dimer atom: TiL₄ binds at Si–H and loses L as HL", "what_changes": "the ligand L", "about": "These values are gathered from the members' own records, and the series may have further members that aren't given here. A pair of members is compared in the methods that have both. The methods disagree on it if two put it in opposite orders, each by more than any stated margin, and it's otherwise too close to tell if one is within that margin. Signs are counted likewise. A percentage is null where the mean size is within the margin. Agreement between methods doesn't show that they're right.", "quantities": [{"quantity": "the barrier from the lowest earlier minimum on the surface to the saddle, in eV", "methods_and_checks": ["Plane-wave PAW DFT on slabs in VASP 6.6.1, with no zero-point terms. A learned potential proposed the structures, r²SCAN+rVV10 converged them, and any other method is a single point on those. This sort of step hasn't been checked against measurements. Where 17 of our saddles' energies from the gas were set against experiments, mostly for small molecules on silicon and metals, r²SCAN+rVV10 was off by 0.38 eV on average (70% of their mean size), and too low in 16. On the same structures the error was 0.30 eV (55%) in rev-vdW-DF2, 0.28 eV (51%) in RPBE. These checks, and any counts of repeated searches, are from calculations in our DFT code, another code. On our DFT code's structures for 81 cases, VASP's barriers and energies differed from that code's by a mean 0.016 eV in r²SCAN+rVV10 (1.4% of their mean size), by 0.009 eV or less in HSE06-D3(BJ) and RPBE (under 1%), and by 0.031 eV in rev-vdW-DF2 (3%). In the 38 quickest of 64 cases that were repeated whole, r²SCAN+rVV10's values differed by a median 0.013 eV (1%). But three of those searches ended with another path or site, and had values up to fourfold, or 1.5 eV, apart. RPBE has no dispersion term, so can put a state that dispersion binds, as it does a large adsorbed molecule, far too high. The methods' agreement is therefore also counted without it. A value “on a cluster” is a hybrid's on the slab, corrected to the named method on a cluster that is cut from it, and so isn't independent of that hybrid's."], "members": [{"member": "Br", "r²SCAN+rVV10": 1.61, "HSE06-D3(BJ)": 1.44, "rev-vdW-DF2": 1.53, "RPBE": 2.04, "ωB97M-V on a cluster": 1.61}, {"member": "OEt (monomer)", "note": "Its own record lists a doubt.", "r²SCAN+rVV10": 1.22, "HSE06-D3(BJ)": 1.16, "rev-vdW-DF2": 1.17, "RPBE": 1.1, "ωB97M-V on a cluster": 1.39}, {"member": "OMe (monomer)", "r²SCAN+rVV10": 1.21, "HSE06-D3(BJ)": 1.12, "rev-vdW-DF2": 1.15, "RPBE": 1.25, "ωB97M-V on a cluster": 1.35}], "agreement": {"margin": 0.03, "all methods but RPBE and ωB97M-V on a cluster": {"on_each_member's_sign": {"agree": 3, "disagree": 0}, "on_each_pair's_order": {"agree": 2, "disagree": 0, "too_close_to_tell": 1}}, "all methods": {"on_each_member's_sign": {"agree": 3, "disagree": 0}, "on_each_pair's_order": {"agree": 2, "disagree": 1}}, "HSE06-D3(BJ) against r²SCAN+rVV10": {"on_each_member's_sign": {"agree": 3, "disagree": 0}, "on_each_pair's_order": {"agree": 2, "disagree": 0, "too_close_to_tell": 1}, "mean_difference": -0.107, "mean_absolute_difference_as_percent_of_the_mean_size": 7.9, "mean_absolute_difference_in_changes_between_members_as_percent_of_their_mean_size": 27.5}, "rev-vdW-DF2 against r²SCAN+rVV10": {"on_each_member's_sign": {"agree": 3, "disagree": 0}, "on_each_pair's_order": {"agree": 2, "disagree": 0, "too_close_to_tell": 1}, "mean_difference": -0.0633, "mean_absolute_difference_as_percent_of_the_mean_size": 4.7, "mean_absolute_difference_in_changes_between_members_as_percent_of_their_mean_size": 7.5}, "RPBE against r²SCAN+rVV10": {"on_each_member's_sign": {"agree": 3, "disagree": 0}, "on_each_pair's_order": {"agree": 2, "disagree": 0, "too_close_to_tell": 1}, "mean_difference": 0.117, "mean_absolute_difference_as_percent_of_the_mean_size": 14.6, "mean_absolute_difference_in_changes_between_members_as_percent_of_their_mean_size": 137.5}, "ωB97M-V on a cluster against r²SCAN+rVV10": {"on_each_member's_sign": {"agree": 3, "disagree": 0}, "on_each_pair's_order": {"agree": 2, "disagree": 0, "too_close_to_tell": 1}, "mean_difference": 0.103, "mean_absolute_difference_as_percent_of_the_mean_size": 7.7, "mean_absolute_difference_in_changes_between_members_as_percent_of_their_mean_size": 42.5}}}, {"quantity": "the largest rise on the whole way from the reactants to the products, any desorption included, in eV", "methods_and_checks": ["Plane-wave PAW DFT on slabs in VASP 6.6.1, with no zero-point terms. A learned potential proposed the structures, r²SCAN+rVV10 converged them, and any other method is a single point on those. This sort of step hasn't been checked against measurements. Where 17 of our saddles' energies from the gas were set against experiments, mostly for small molecules on silicon and metals, r²SCAN+rVV10 was off by 0.38 eV on average (70% of their mean size), and too low in 16. On the same structures the error was 0.30 eV (55%) in rev-vdW-DF2, 0.28 eV (51%) in RPBE. These checks, and any counts of repeated searches, are from calculations in our DFT code, another code. On our DFT code's structures for 81 cases, VASP's barriers and energies differed from that code's by a mean 0.016 eV in r²SCAN+rVV10 (1.4% of their mean size), by 0.009 eV or less in HSE06-D3(BJ) and RPBE (under 1%), and by 0.031 eV in rev-vdW-DF2 (3%). In the 38 quickest of 64 cases that were repeated whole, r²SCAN+rVV10's values differed by a median 0.013 eV (1%). But three of those searches ended with another path or site, and had values up to fourfold, or 1.5 eV, apart. RPBE has no dispersion term, so can put a state that dispersion binds, as it does a large adsorbed molecule, far too high. The methods' agreement is therefore also counted without it. A value “on a cluster” is a hybrid's on the slab, corrected to the named method on a cluster that is cut from it, and so isn't independent of that hybrid's."], "members": [{"member": "Br", "r²SCAN+rVV10": 1.61, "HSE06-D3(BJ)": 1.44, "rev-vdW-DF2": 1.53, "RPBE": 2.37, "ωB97M-V on a cluster": 1.61}, {"member": "OEt (monomer)", "note": "Its own record lists a doubt.", "r²SCAN+rVV10": 1.3, "HSE06-D3(BJ)": 1.16, "rev-vdW-DF2": 1.22, "RPBE": 1.7, "ωB97M-V on a cluster": 1.39}, {"member": "OMe (monomer)", "r²SCAN+rVV10": 1.21, "HSE06-D3(BJ)": 1.12, "rev-vdW-DF2": 1.15, "RPBE": 1.75, "ωB97M-V on a cluster": 1.35}], "agreement": {"margin": 0.03, "all methods but RPBE and ωB97M-V on a cluster": {"on_each_member's_sign": {"agree": 3, "disagree": 0}, "on_each_pair's_order": {"agree": 3, "disagree": 0}}, "all methods": {"on_each_member's_sign": {"agree": 3, "disagree": 0}, "on_each_pair's_order": {"agree": 2, "disagree": 1}}, "HSE06-D3(BJ) against r²SCAN+rVV10": {"on_each_member's_sign": {"agree": 3, "disagree": 0}, "on_each_pair's_order": {"agree": 3, "disagree": 0}, "mean_difference": -0.133, "mean_absolute_difference_as_percent_of_the_mean_size": 9.7, "mean_absolute_difference_in_changes_between_members_as_percent_of_their_mean_size": 20.0}, "rev-vdW-DF2 against r²SCAN+rVV10": {"on_each_member's_sign": {"agree": 3, "disagree": 0}, "on_each_pair's_order": {"agree": 3, "disagree": 0}, "mean_difference": -0.0733, "mean_absolute_difference_as_percent_of_the_mean_size": 5.3, "mean_absolute_difference_in_changes_between_members_as_percent_of_their_mean_size": 5.0}, "RPBE against r²SCAN+rVV10": {"on_each_member's_sign": {"agree": 3, "disagree": 0}, "on_each_pair's_order": {"agree": 2, "disagree": 1}, "mean_difference": 0.567, "mean_absolute_difference_as_percent_of_the_mean_size": 41.3, "mean_absolute_difference_in_changes_between_members_as_percent_of_their_mean_size": 90.0}, "ωB97M-V on a cluster against r²SCAN+rVV10": {"on_each_member's_sign": {"agree": 3, "disagree": 0}, "on_each_pair's_order": {"agree": 3, "disagree": 0}, "mean_difference": 0.0767, "mean_absolute_difference_as_percent_of_the_mean_size": 5.6, "mean_absolute_difference_in_changes_between_members_as_percent_of_their_mean_size": 35.0}}}, {"quantity": "the saddle's energy from the gas, in eV", "methods_and_checks": ["Plane-wave PAW DFT on slabs in VASP 6.6.1, with no zero-point terms. A learned potential proposed the structures, r²SCAN+rVV10 converged them, and any other method is a single point on those. This sort of step hasn't been checked against measurements. Where 17 of our saddles' energies from the gas were set against experiments, mostly for small molecules on silicon and metals, r²SCAN+rVV10 was off by 0.38 eV on average (70% of their mean size), and too low in 16. On the same structures the error was 0.30 eV (55%) in rev-vdW-DF2, 0.28 eV (51%) in RPBE. These checks, and any counts of repeated searches, are from calculations in our DFT code, another code. On our DFT code's structures for 81 cases, VASP's barriers and energies differed from that code's by a mean 0.016 eV in r²SCAN+rVV10 (1.4% of their mean size), by 0.009 eV or less in HSE06-D3(BJ) and RPBE (under 1%), and by 0.031 eV in rev-vdW-DF2 (3%). In the 38 quickest of 64 cases that were repeated whole, r²SCAN+rVV10's values differed by a median 0.013 eV (1%). But three of those searches ended with another path or site, and had values up to fourfold, or 1.5 eV, apart. RPBE has no dispersion term, so can put a state that dispersion binds, as it does a large adsorbed molecule, far too high. The methods' agreement is therefore also counted without it. A value “on a cluster” is a hybrid's on the slab, corrected to the named method on a cluster that is cut from it, and so isn't independent of that hybrid's."], "members": [{"member": "Br", "r²SCAN+rVV10": 1.22, "HSE06-D3(BJ)": 0.8, "rev-vdW-DF2": 1.1, "RPBE": 2.37, "ωB97M-V on a cluster": 1.03}, {"member": "OEt (monomer)", "note": "Its own record lists a doubt.", "r²SCAN+rVV10": 0.48, "HSE06-D3(BJ)": 0.29, "rev-vdW-DF2": 0.43, "RPBE": 1.7, "ωB97M-V on a cluster": 0.54}, {"member": "OMe (monomer)", "r²SCAN+rVV10": 0.66, "HSE06-D3(BJ)": 0.49, "rev-vdW-DF2": 0.63, "RPBE": 1.75, "ωB97M-V on a cluster": 0.74}], "agreement": {"margin": 0.03, "all methods but RPBE and ωB97M-V on a cluster": {"on_each_member's_sign": {"agree": 3, "disagree": 0}, "on_each_pair's_order": {"agree": 3, "disagree": 0}}, "all methods": {"on_each_member's_sign": {"agree": 3, "disagree": 0}, "on_each_pair's_order": {"agree": 3, "disagree": 0}}, "HSE06-D3(BJ) against r²SCAN+rVV10": {"on_each_member's_sign": {"agree": 3, "disagree": 0}, "on_each_pair's_order": {"agree": 3, "disagree": 0}, "mean_difference": -0.26, "mean_absolute_difference_as_percent_of_the_mean_size": 33.1, "mean_absolute_difference_in_changes_between_members_as_percent_of_their_mean_size": 33.8}, "rev-vdW-DF2 against r²SCAN+rVV10": {"on_each_member's_sign": {"agree": 3, "disagree": 0}, "on_each_pair's_order": {"agree": 3, "disagree": 0}, "mean_difference": -0.0667, "mean_absolute_difference_as_percent_of_the_mean_size": 8.5, "mean_absolute_difference_in_changes_between_members_as_percent_of_their_mean_size": 12.2}, "RPBE against r²SCAN+rVV10": {"on_each_member's_sign": {"agree": 3, "disagree": 0}, "on_each_pair's_order": {"agree": 3, "disagree": 0}, "mean_difference": 1.15, "mean_absolute_difference_as_percent_of_the_mean_size": 146.6, "mean_absolute_difference_in_changes_between_members_as_percent_of_their_mean_size": 17.6}, "ωB97M-V on a cluster against r²SCAN+rVV10": {"on_each_member's_sign": {"agree": 3, "disagree": 0}, "on_each_pair's_order": {"agree": 3, "disagree": 0}, "mean_difference": -0.0167, "mean_absolute_difference_as_percent_of_the_mean_size": 14.0, "mean_absolute_difference_in_changes_between_members_as_percent_of_their_mean_size": 36.5}}}, {"quantity": "the adsorption energy, in eV", "methods_and_checks": ["Plane-wave PAW DFT on slabs in VASP 6.6.1, with no zero-point terms. A learned potential proposed the structures, r²SCAN+rVV10 converged them, and any other method is a single point on those. This sort of step hasn't been checked against measurements. Where 17 of our saddles' energies from the gas were set against experiments, mostly for small molecules on silicon and metals, r²SCAN+rVV10 was off by 0.38 eV on average (70% of their mean size), and too low in 16. On the same structures the error was 0.30 eV (55%) in rev-vdW-DF2, 0.28 eV (51%) in RPBE. These checks, and any counts of repeated searches, are from calculations in our DFT code, another code. On our DFT code's structures for 81 cases, VASP's barriers and energies differed from that code's by a mean 0.016 eV in r²SCAN+rVV10 (1.4% of their mean size), by 0.009 eV or less in HSE06-D3(BJ) and RPBE (under 1%), and by 0.031 eV in rev-vdW-DF2 (3%). In the 38 quickest of 64 cases that were repeated whole, r²SCAN+rVV10's values differed by a median 0.013 eV (1%). But three of those searches ended with another path or site, and had values up to fourfold, or 1.5 eV, apart. RPBE has no dispersion term, so can put a state that dispersion binds, as it does a large adsorbed molecule, far too high. The methods' agreement is therefore also counted without it. A value “on a cluster” is a hybrid's on the slab, corrected to the named method on a cluster that is cut from it, and so isn't independent of that hybrid's."], "members": [{"member": "Br", "r²SCAN+rVV10": -0.38, "HSE06-D3(BJ)": -0.64, "rev-vdW-DF2": -0.42, "RPBE": 0.33, "ωB97M-V on a cluster": -0.58}, {"member": "OEt (monomer)", "note": "Its own record lists a doubt.", "r²SCAN+rVV10": -0.74, "HSE06-D3(BJ)": -0.87, "rev-vdW-DF2": -0.73, "RPBE": 0.61, "ωB97M-V on a cluster": -0.85}, {"member": "OMe (monomer)", "r²SCAN+rVV10": -0.55, "HSE06-D3(BJ)": -0.63, "rev-vdW-DF2": -0.51, "RPBE": 0.5, "ωB97M-V on a cluster": -0.62}], "agreement": {"margin": 0.03, "all methods but RPBE and ωB97M-V on a cluster": {"on_each_member's_sign": {"agree": 3, "disagree": 0}, "on_each_pair's_order": {"agree": 2, "disagree": 0, "too_close_to_tell": 1}}, "all methods": {"on_each_member's_sign": {"agree": 0, "disagree": 3}, "on_each_pair's_order": {"agree": 0, "disagree": 3}}, "HSE06-D3(BJ) against r²SCAN+rVV10": {"on_each_member's_sign": {"agree": 3, "disagree": 0}, "on_each_pair's_order": {"agree": 2, "disagree": 0, "too_close_to_tell": 1}, "mean_difference": -0.157, "mean_absolute_difference_as_percent_of_the_mean_size": 28.1, "mean_absolute_difference_in_changes_between_members_as_percent_of_their_mean_size": 50.0}, "rev-vdW-DF2 against r²SCAN+rVV10": {"on_each_member's_sign": {"agree": 3, "disagree": 0}, "on_each_pair's_order": {"agree": 3, "disagree": 0}, "mean_difference": 0.00333, "mean_absolute_difference_as_percent_of_the_mean_size": 5.4, "mean_absolute_difference_in_changes_between_members_as_percent_of_their_mean_size": 22.2}, "RPBE against r²SCAN+rVV10": {"on_each_member's_sign": {"agree": 0, "disagree": 3}, "on_each_pair's_order": {"agree": 0, "disagree": 3}, "mean_difference": 1.04, "mean_absolute_difference_as_percent_of_the_mean_size": 186.2, "mean_absolute_difference_in_changes_between_members_as_percent_of_their_mean_size": 177.8}, "ωB97M-V on a cluster against r²SCAN+rVV10": {"on_each_member's_sign": {"agree": 3, "disagree": 0}, "on_each_pair's_order": {"agree": 3, "disagree": 0}, "mean_difference": -0.127, "mean_absolute_difference_as_percent_of_the_mean_size": 22.8, "mean_absolute_difference_in_changes_between_members_as_percent_of_their_mean_size": 36.1}}}, {"quantity": "the reaction energy, in eV", "methods_and_checks": ["Plane-wave PAW DFT on slabs in VASP 6.6.1, with no zero-point terms. A learned potential proposed the structures, r²SCAN+rVV10 converged them, and any other method is a single point on those. This sort of step hasn't been checked against measurements. Where 17 of our saddles' energies from the gas were set against experiments, mostly for small molecules on silicon and metals, r²SCAN+rVV10 was off by 0.38 eV on average (70% of their mean size), and too low in 16. On the same structures the error was 0.30 eV (55%) in rev-vdW-DF2, 0.28 eV (51%) in RPBE. These checks, and any counts of repeated searches, are from calculations in our DFT code, another code. On our DFT code's structures for 81 cases, VASP's barriers and energies differed from that code's by a mean 0.016 eV in r²SCAN+rVV10 (1.4% of their mean size), by 0.009 eV or less in HSE06-D3(BJ) and RPBE (under 1%), and by 0.031 eV in rev-vdW-DF2 (3%). In the 38 quickest of 64 cases that were repeated whole, r²SCAN+rVV10's values differed by a median 0.013 eV (1%). But three of those searches ended with another path or site, and had values up to fourfold, or 1.5 eV, apart. RPBE has no dispersion term, so can put a state that dispersion binds, as it does a large adsorbed molecule, far too high. The methods' agreement is therefore also counted without it. A value “on a cluster” is a hybrid's on the slab, corrected to the named method on a cluster that is cut from it, and so isn't independent of that hybrid's."], "members": [{"member": "Br", "r²SCAN+rVV10": 1.14, "HSE06-D3(BJ)": 0.74, "rev-vdW-DF2": 1.06, "RPBE": 1.66, "ωB97M-V on a cluster": 0.79}, {"member": "OEt (monomer)", "note": "Its own record lists a doubt. In RPBE another of its products lies lower.", "r²SCAN+rVV10": 0.47, "HSE06-D3(BJ)": 0.12, "rev-vdW-DF2": 0.39, "RPBE": 1.2}, {"member": "OMe (monomer)", "r²SCAN+rVV10": 0.65, "HSE06-D3(BJ)": 0.33, "rev-vdW-DF2": 0.59, "RPBE": 1.2, "ωB97M-V on a cluster": 0.48}], "agreement": {"margin": 0.03, "all methods but RPBE and ωB97M-V on a cluster": {"on_each_member's_sign": {"agree": 3, "disagree": 0}, "on_each_pair's_order": {"agree": 3, "disagree": 0}}, "all methods": {"on_each_member's_sign": {"agree": 3, "disagree": 0}, "on_each_pair's_order": {"agree": 2, "disagree": 0, "too_close_to_tell": 1}}, "HSE06-D3(BJ) against r²SCAN+rVV10": {"on_each_member's_sign": {"agree": 3, "disagree": 0}, "on_each_pair's_order": {"agree": 3, "disagree": 0}, "mean_difference": -0.357, "mean_absolute_difference_as_percent_of_the_mean_size": 47.3, "mean_absolute_difference_in_changes_between_members_as_percent_of_their_mean_size": 11.9}, "rev-vdW-DF2 against r²SCAN+rVV10": {"on_each_member's_sign": {"agree": 3, "disagree": 0}, "on_each_pair's_order": {"agree": 3, "disagree": 0}, "mean_difference": -0.0733, "mean_absolute_difference_as_percent_of_the_mean_size": 9.7, "mean_absolute_difference_in_changes_between_members_as_percent_of_their_mean_size": 3.0}, "RPBE against r²SCAN+rVV10": {"on_each_member's_sign": {"agree": 3, "disagree": 0}, "on_each_pair's_order": {"agree": 2, "disagree": 0, "too_close_to_tell": 1}, "mean_difference": 0.6, "mean_absolute_difference_as_percent_of_the_mean_size": 79.6, "mean_absolute_difference_in_changes_between_members_as_percent_of_their_mean_size": 31.3}, "ωB97M-V on a cluster against r²SCAN+rVV10": {"on_each_member's_sign": {"agree": 2, "disagree": 0}, "on_each_pair's_order": {"agree": 1, "disagree": 0}, "mean_difference": -0.26, "mean_absolute_difference_as_percent_of_the_mean_size": 29.1, "mean_absolute_difference_in_changes_between_members_as_percent_of_their_mean_size": 36.7}}}]}